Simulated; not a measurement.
{"formula": "AgGa14Al", "space_group": "P4/mmm", "property": "Bader charges", "method": {"name": "r²SCAN, with Bader's analysis of the density", "program": "our DFT code", "known_error": "In our tests on over 100 crystals, our DFT code's and VASP's mean charges of an element differed by 0.01 e in the median, and by about 0.3 e at most, in perchlorates, where our DFT code's match a calculation with all the electrons."}, "notes": ["Sites are numbered by element in the order of the structure's list, and are given only where an element's atoms differ by 0.05 e or more.", "A Bader charge is not an oxidation state: in a salt it's usually smaller, and in an alloy it also counts how the atoms share the space.", "Our own script averages the atoms' charges, and gives any maximum of the density on a bond between two like atoms of a non-metal or metalloid to those atoms.", "Electrons between the atoms, as in an electride, count as an atom's unless the density has a maximum there."], "structure": {"cell": {"a": 5.8, "c": 8.364}, "sites": [["Ag", "1a", 0, 0, 0], ["Ga", "1b", 0, 0, 0.5], ["Ga", "1d", 0.5, 0.5, 0.5], ["Ga", "2e", 0, 0.5, 0.5], ["Ga", "2f", 0, 0.5, 0], ["Ga", "8r", 0.2514, 0.2514, 0.2462], ["Al", "1c", 0.5, 0.5, 0]], "relaxed_in": "r²SCAN", "starting_structure": "a calculated one from the Alexandria database"}, "values": {"mean_charges_e": {"Ag": -0.2, "Ga": -0.03, "Al": 0.65}, "charges_of_unlike_sites_e": {"Ga1": 0.03, "Ga2": 0.01, "Ga3": 0.02, "Ga4": -0.1, "Ga5": -0.04}, "mean_basin_volumes_Å3": {"Ag": 18.6, "Ga": 17.7, "Al": 14.3}}, "ground_state": {"method": "r²SCAN", "program": "our DFT code", "energy_above_hull_meV_per_atom": 135, "magnetic_order": "none"}, "run_times": {"this_property": ["Our DFT code, r²SCAN single point with Bader charges (16 atoms, 720 k-points): 14 s on 16 vCPUs (AMD EPYC)."]}}